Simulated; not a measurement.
{"material": "YGa₂ on N-terminated diamond(111)", "family": "contacts to diamond", "design": {"semiconductor": "diamond", "face": "(111)", "contact": "YGa2", "termination": "N"}, "name": "YGa₂ on N-terminated diamond(111)", "semiconductor": "diamond", "semiconductor_face": "(111)", "contact": "YGa2", "contact_structure": "relaxed from COD 1523117", "contact_space_group": "P6/mmm", "spin": "none, so any magnetic order is left out", "terminating_element": "N", "segregated_element": null, "method": "Periodic cells of alternating semiconductor and contact, each with two interfaces and its own orientation of the contact, which takes the strain. The learned potential PET-MAD chose each cell's endings and arrangement. Our DFT code then relaxed all but the semiconductor's middle in r²SCAN (PAW, 480 eV). A barrier joins r²SCAN's Fermi level to the bulk's HSE06 band edges through the electrostatic potential in that middle, with spin–orbit coupling in the valence edge. It and the interface energy are means of the cell's two interfaces. The interface energy is against the bulk semiconductor and the strained contact, whose strain energy is the learned potential's, at the chemical potentials given, which are in the middle of any range that is left free, and against the pure element for any added atoms. That with no reservoir has each cell at the potentials that favour it least, of those that the two crystals allow. A relaxation has settled once its forces are under 0.12 eV/Å and the next step promises under 0.03 eV, or once they are under 0.35 eV/Å and two steps have gained under 0.03 eV.", "check_against_measurements": {"summary": "This method failed its comparison with measurements on such contacts. Against published hole barriers of 38 contacts on bare or terminated diamond, it was 0.62 eV off (root mean square), and 0.31 eV too high on average. The difference between two contacts or terminations was 0.66 eV off, which ties with the 0.67 eV of predicting none. Compounds and interface energies are unchecked. That comparison came before terminated faces were made to keep their order, and a rerun of most of those cases was no better. The calculated gap is 5.30 eV, against a measured 5.47 (as quoted by Baumann and Nemanich, Journal of Applied Physics 83, 2072, 1998). So these values are this method's, and aren't known to be a real contact's.", "properties": {}}, "notes": ["every interface is clean and at 0 K; the search lets the outer 3 to 4 Å of each crystal mix, which for a reactive metal can take up most or all of the contact, as that may be only 11 Å thick", "the search is short and can miss the lowest arrangement, and the barriers have no image lowering or band bending", "the k-mesh is shifted to leave out the zone's centre, so states at a band's very edge aren't sampled; a negative barrier means that the Fermi level lies in the band, and its size is rough", "VASP supplied the band edges' small steps from the k-mesh to the true extrema, and the spin–orbit shift", "each face has one terminating atom for each of its outer atoms, and the search favoured arrangements that keep that layer on it under the contact"], "caution": "Some of these results are doubtful; see the notes after them.", "electron_barrier_eV": 0.51, "hole_barrier_eV": 4.79, "hse06_band_gap_eV": 5.3, "interface_energy_J_per_m2": 3.92, "interface_energy_with_no_reservoir_J_per_m2": 4.45, "values_are": "means over the cells", "cells_without_a_result": 0, "barrier_standard_error_eV": 0.1, "barrier_standard_error_is": "from the 0.17 eV by which such a contact's cells usually scatter", "chemical_potentials_against_the_elements_eV": {"C": 0.0, "Y": -1.18, "Ga": -0.59}, "cells": [{"contact_face": "(10-10)", "contact_strains_percent": [5.4, 0.5], "area_angstrom2": 54.9, "formula": "C160Ga24N20Y15", "electron_barrier_eV": 0.49, "hole_barrier_eV": 4.81, "interface_energy_J_per_m2": 3.88, "k_mesh": [6, 2, 1], "largest_force_eV_per_angstrom": 0.173, "relaxation_settled": false, "thickest_mixed_layer_angstrom": 0.0, "contact_atoms": 39, "contact_atoms_over_3.6_angstrom_from_the_semiconductors": 37, "structure_from_the_learned_potential": {"lattice_angstrom": [[0.0, 4.361, 0.0], [-12.589, 0.0, 0.0], [-1.041, -2.201, 35.794]], "species": ["Ga", "Ga", "Ga", "Ga", "Ga", "Ga", "Y", "Y", "Y", "N", "N", "N", "N", "N", "N", "N", "N", "N", "N", "C", "C", "C", "C", "C", "C", "C", "C", "C", "C", "C", "C", "C", "C", "C", "C", "C", "C", "C", "C", "C", "C", "C", "C", "C", "C", "C", "C", "C", "C", "C", "C", "C", "C", "C", "C", "C", "C", "C", "C", "C", "C", "C", "C", "C", "C", "C", "C", "C", "C", "C", "C", "C", "C", "C", "C", "C", "C", "C", "C", "C", "C", "C", "C", "C", "C", "C", "C", "C", "C", "C", "C", "C", "C", "C", "C", "C", "C", "C", "C", "C", "C", "C", "C", "C", "C", "C", "C", "C", "C", "C", "C", "C", "C", "C", "C", "C", "C", "C", "C", "C", "C", "C", "C", "C", "C", "C", "C", "C", "C", "C", "C", "C", "C", "C", "C", "C", "C", "C", "C", "C", "C", "C", "C", "C", "C", "C", "C", "C", "C", "C", "C", "C", "C", "C", "C", "C", "C", "C", "C", "C", "C", "C", "C", "C", "C", "C", "C", "C", "C", "C", "C", "C", "C", "C", "C", "C", "C", "C", "C", "N", "N", "N", "N", "N", "N", "N", "N", "N", "N", "Y", "Y", "Y", "Ga", "Ga", "Ga", "Ga", "Ga", "Ga", "Y", "Y", "Y", "Ga", "Ga", "Ga", "Ga", "Ga", "Ga", "Y", "Y", "Y", "Ga", "Ga", "Ga", "Ga", "Ga", "Ga", "Y", "Y", "Y"], "cartesian_positions_angstrom": [[-7.989, 3.937, -13.13], [-3.785, 4.003, -13.134], [-12.17, 3.932, -13.129], [-5.886, 4.004, -11.8], [-1.683, 4.003, -11.798], [-10.077, 3.994, -11.769], [-3.785, 1.876, -10.955], [-7.992, 1.786, -10.945], [-12.163, 1.783, -10.947], [-7.557, 2.897, -8.487], [-0.0, 2.894, -8.488], [-8.797, 0.736, -8.472], [-3.774, 0.732, -8.477], [-5.023, 2.887, -8.473], [-11.342, 0.735, -8.474], [-10.068, 2.889, -8.466], [-2.526, 2.895, -8.478], [-1.252, 0.737, -8.458], [-6.3, 0.735, -8.457], [-6.29, 3.635, -7.969], [-1.262, 3.638, -7.969], [-8.818, 3.63, -7.954], [-11.323, 3.629, -7.957], [-10.071, 1.45, -7.932], [-3.775, 3.629, -7.94], [-2.518, 1.455, -7.923], [-5.033, 1.447, -7.92], [-7.545, 1.455, -7.906], [-0.002, 1.451, -7.912], [-6.292, 3.629, -6.427], [-1.261, 3.63, -6.429], [-8.812, 3.634, -6.42], [-11.329, 3.635, -6.422], [-3.775, 3.636, -6.417], [-7.554, 1.456, -6.4], [-10.072, 1.451, -6.412], [-5.033, 1.449, -6.407], [-2.517, 1.454, -6.409], [-12.589, 1.457, -6.406], [0.001, 4.358, -5.913], [-7.552, 4.358, -5.909], [-5.032, 4.358, -5.906], [-11.33, 2.182, -5.906], [-10.072, 0.0, -5.909], [-2.519, 4.363, -5.907], [-8.815, 2.18, -5.903], [-3.775, 2.179, -5.906], [-1.26, 2.18, -5.902], [-6.292, 2.179, -5.905], [-0.001, 4.358, -4.366], [-10.072, 4.358, -4.365], [-11.326, 2.179, -4.364], [-2.52, 4.356, -4.362], [-7.555, 4.358, -4.36], [-5.037, -0.004, -4.361], [-3.775, 2.178, -4.365], [-6.291, 2.181, -4.362], [-8.813, 2.18, -4.359], [-1.259, 2.18, -4.36], [-3.778, 0.725, -3.855], [-5.032, 2.903, -3.852], [-1.261, 0.722, -3.856], [-2.519, 2.904, -3.851], [-11.33, 0.724, -3.856], [0.003, 2.904, -3.854], [-8.816, 0.725, -3.855], [-10.071, 2.907, -3.852], [-6.295, 0.725, -3.855], [-7.553, 2.905, -3.854], [-3.777, 0.727, -2.313], [-5.036, 2.907, -2.313], [-1.259, 0.727, -2.313], [-2.518, 2.907, -2.313], [-11.33, 0.727, -2.313], [0.0, 2.907, -2.313], [-8.812, 0.727, -2.313], [-10.071, 2.907, -2.313], [-6.294, 0.727, -2.313], [-7.553, 2.907, -2.313], [-2.518, 1.454, -1.799], [-3.777, 3.634, -1.799], [0.0, 1.454, -1.799], [-1.259, 3.634, -1.799], [-10.071, 1.454, -1.799], [-11.33, 3.634, -1.799], [-7.553, 1.454, -1.799], [-8.812, 3.634, -1.799], [-5.036, 1.454, -1.799], [-6.294, 3.634, -1.799], [-2.518, 1.454, -0.257], [-3.777, 3.634, -0.257], [0.0, 1.454, -0.257], [-1.259, 3.634, -0.257], [-10.071, 1.454, -0.257], [-11.33, 3.634, -0.257], [-7.553, 1.454, -0.257], [-8.812, 3.634, -0.257], [-5.036, 1.454, -0.257], [-6.294, 3.634, -0.257], [-1.259, 2.18, 0.257], [-2.518, 4.361, 0.257], [-11.33, 2.18, 0.257], [0.0, 4.361, 0.257], [-8.812, 2.18, 0.257], [-10.071, 4.361, 0.257], [-6.294, 2.18, 0.257], [-7.553, 4.361, 0.257], [-3.777, 2.18, 0.257], [-5.036, 4.361, 0.257], [-1.259, 2.18, 1.799], [-2.518, 4.361, 1.799], [-11.33, 2.18, 1.799], [0.0, 4.361, 1.799], [-8.812, 2.18, 1.799], [-10.071, 4.361, 1.799], [-6.294, 2.18, 1.799], [-7.553, 4.361, 1.799], [-3.777, 2.18, 1.799], [-5.036, 4.361, 1.799], [0.0, 2.907, 2.313], [-1.259, 0.727, 2.313], [-10.071, 2.907, 2.313], [-11.33, 0.727, 2.313], [-7.553, 2.907, 2.313], [-8.812, 0.727, 2.313], [-5.036, 2.907, 2.313], [-6.294, 0.727, 2.313], [-2.518, 2.907, 2.313], [-3.777, 0.727, 2.313], [-0.002, 2.906, 3.851], [-1.26, 0.725, 3.858], [-10.071, 2.907, 3.854], [-11.329, 0.726, 3.855], [-7.554, 2.906, 3.854], [-8.812, 0.726, 3.855], [-5.038, 2.905, 3.854], [-6.298, 0.726, 3.854], [-2.522, 2.904, 3.855], [-3.779, 0.723, 3.856], [-7.554, 1.454, 4.366], [-6.297, 3.631, 4.366], [-8.812, 3.633, 4.363], [-5.038, 1.452, 4.366], [-2.52, 1.452, 4.367], [-3.779, 3.629, 4.365], [-11.331, 3.631, 4.363], [-1.263, 3.63, 4.365], [-10.072, 1.455, 4.366], [-12.587, 1.455, 4.366], [-8.815, 3.631, 5.908], [-1.264, 3.631, 5.91], [-11.332, 3.629, 5.906], [-6.298, 3.631, 5.908], [-3.779, 3.63, 5.907], [-7.555, 1.454, 5.913], [-10.074, 1.452, 5.913], [-12.59, 1.453, 5.913], [-5.039, 1.452, 5.909], [-2.52, 1.454, 5.917], [-10.075, -0.003, 6.411], [-12.59, 4.357, 6.411], [-5.038, 4.358, 6.408], [-7.555, 4.362, 6.419], [-2.524, -0.001, 6.423], [-8.815, 2.176, 6.427], [-3.781, 2.177, 6.43], [-1.257, 2.177, 6.429], [-6.292, 2.181, 6.43], [-11.33, 2.182, 6.435], [-5.038, -0.006, 7.91], [-12.589, -0.007, 7.917], [-10.076, -0.001, 7.924], [-7.555, 4.366, 7.936], [-2.517, 4.355, 7.941], [-1.262, 2.184, 7.959], [-8.81, 2.181, 7.95], [-3.775, 2.179, 7.966], [-6.308, 2.176, 7.966], [-11.329, 2.171, 7.976], [-11.343, 0.711, 8.459], [-6.283, 0.715, 8.462], [-2.519, 2.912, 8.472], [-3.793, 0.71, 8.474], [-7.567, 2.924, 8.473], [-1.25, 0.714, 8.479], [-5.045, 2.909, 8.489], [-0.001, 2.916, 8.491], [-10.064, 2.916, 8.483], [-8.821, 0.717, 8.486], [-4.81, 4.059, 10.958], [-0.612, 4.007, 10.973], [-9.032, 3.956, 10.979], [-2.716, 1.82, 11.791], [-6.915, 1.823, 11.807], [-11.113, 1.821, 11.824], [-4.813, 1.895, 13.141], [-0.629, 1.857, 13.151], [-9.009, 1.816, 13.154], [-11.115, 3.997, 14.301], [-6.909, 4.004, 14.287], [-2.722, 4.011, 14.285], [-9.017, 1.684, 15.553], [-4.82, 1.676, 15.544], [-0.628, 1.677, 15.551], [-11.118, 1.967, 16.714], [-6.917, 1.973, 16.711], [-2.725, 1.981, 16.713], [-0.623, 3.99, 17.906], [-9.016, 3.988, 17.906], [-4.819, 3.994, 17.903], [-11.118, 1.639, 19.098], [-6.921, 1.655, 19.097], [-2.722, 1.65, 19.097], [-0.625, 1.942, 20.265], [-9.021, 1.937, 20.263], [-4.822, 1.932, 20.26], [-2.718, 3.98, 21.517], [-11.116, 3.966, 21.518], [-6.926, 3.98, 21.515]]}, "structure_relaxed_in_r2scan": {"lattice_angstrom": [[0.0, 4.361, 0.0], [-12.589, 0.0, 0.0], [-1.03, -2.011, 36.795]], "species": ["Ga", "Ga", "Ga", "Ga", "Ga", "Ga", "Y", "Y", "Y", "N", "N", "N", "N", "N", "N", "N", "N", "N", "N", "C", "C", "C", "C", "C", "C", "C", "C", "C", "C", "C", "C", "C", "C", "C", "C", "C", "C", "C", "C", "C", "C", "C", "C", "C", "C", "C", "C", "C", "C", "C", "C", "C", "C", "C", "C", "C", "C", "C", "C", "C", "C", "C", "C", "C", "C", "C", "C", "C", "C", "C", "C", "C", "C", "C", "C", "C", "C", "C", "C", "C", "C", "C", "C", "C", "C", "C", "C", "C", "C", "C", "C", "C", "C", "C", "C", "C", "C", "C", "C", "C", "C", "C", "C", "C", "C", "C", "C", "C", "C", "C", "C", "C", "C", "C", "C", "C", "C", "C", "C", "C", "C", "C", "C", "C", "C", "C", "C", "C", "C", "C", "C", "C", "C", "C", "C", "C", "C", "C", "C", "C", "C", "C", "C", "C", "C", "C", "C", "C", "C", "C", "C", "C", "C", "C", "C", "C", "C", "C", "C", "C", "C", "C", "C", "C", "C", "C", "C", "C", "C", "C", "C", "C", "C", "C", "C", "C", "C", "C", "C", "N", "N", "N", "N", "N", "N", "N", "N", "N", "N", "Y", "Y", "Y", "Ga", "Ga", "Ga", "Ga", "Ga", "Ga", "Y", "Y", "Y", "Ga", "Ga", "Ga", "Ga", "Ga", "Ga", "Y", "Y", "Y", "Ga", "Ga", "Ga", "Ga", "Ga", "Ga", "Y", "Y", "Y"], "cartesian_positions_angstrom": [[-7.982, 3.899, -13.645], [-3.788, 3.889, -13.646], [-12.184, 3.9, -13.646], [-5.886, 3.884, -12.197], [-1.691, 3.884, -12.197], [-10.083, 3.885, -12.202], [-3.788, 1.697, -11.588], [-7.984, 1.714, -11.584], [-12.181, 1.715, -11.587], [-7.554, 2.89, -8.479], [-0.0, 2.894, -8.484], [-8.809, 0.722, -8.473], [-3.776, 0.74, -8.491], [-5.028, 2.895, -8.466], [-11.335, 0.719, -8.471], [-10.07, 2.907, -8.458], [-2.526, 2.895, -8.466], [-1.251, 0.725, -8.459], [-6.301, 0.728, -8.46], [-6.294, 3.627, -7.976], [-1.26, 3.633, -7.976], [-8.819, 3.632, -7.968], [-11.326, 3.636, -7.97], [-10.07, 1.447, -7.963], [-3.775, 3.612, -7.972], [-2.517, 1.464, -7.958], [-5.038, 1.469, -7.957], [-7.548, 1.446, -7.95], [-0.004, 1.44, -7.951], [-6.296, 3.628, -6.43], [-1.258, 3.628, -6.431], [-8.812, 3.63, -6.426], [-11.332, 3.63, -6.429], [-3.776, 3.633, -6.431], [-7.552, 1.451, -6.418], [-10.071, 1.448, -6.424], [-5.033, 1.452, -6.423], [-2.518, 1.452, -6.424], [-12.589, 1.451, -6.419], [-0.002, 4.356, -5.914], [-7.553, 4.356, -5.912], [-5.035, 4.36, -5.915], [-11.33, 2.178, -5.911], [-10.072, -0.005, -5.913], [-2.517, 4.36, -5.915], [-8.812, 2.176, -5.911], [-3.775, 2.178, -5.914], [-1.258, 2.179, -5.912], [-6.293, 2.177, -5.912], [-0.002, 4.36, -4.368], [-10.072, 4.36, -4.367], [-11.33, 2.18, -4.368], [-2.517, 4.359, -4.369], [-7.552, 4.36, -4.366], [-5.034, -0.001, -4.368], [-3.776, 2.18, -4.37], [-6.293, 2.182, -4.368], [-8.812, 2.18, -4.368], [-1.26, 2.182, -4.369], [-3.775, 0.727, -3.857], [-5.034, 2.907, -3.854], [-1.259, 0.727, -3.856], [-2.519, 2.907, -3.854], [-11.331, 0.726, -3.855], [-0.001, 2.907, -3.854], [-8.813, 0.725, -3.855], [-10.071, 2.906, -3.854], [-6.293, 0.727, -3.856], [-7.552, 2.907, -3.854], [-3.777, 0.727, -2.313], [-5.036, 2.907, -2.313], [-1.259, 0.727, -2.313], [-2.518, 2.907, -2.313], [-11.33, 0.727, -2.313], [0.0, 2.907, -2.313], [-8.812, 0.727, -2.313], [-10.071, 2.907, -2.313], [-6.294, 0.727, -2.313], [-7.553, 2.907, -2.313], [-2.518, 1.454, -1.799], [-3.777, 3.634, -1.799], [0.0, 1.454, -1.799], [-1.259, 3.634, -1.799], [-10.071, 1.454, -1.799], [-11.33, 3.634, -1.799], [-7.553, 1.454, -1.799], [-8.812, 3.634, -1.799], [-5.036, 1.454, -1.799], [-6.294, 3.634, -1.799], [-2.518, 1.454, -0.257], [-3.777, 3.634, -0.257], [0.0, 1.454, -0.257], [-1.259, 3.634, -0.257], [-10.071, 1.454, -0.257], [-11.33, 3.634, -0.257], [-7.553, 1.454, -0.257], [-8.812, 3.634, -0.257], [-5.036, 1.454, -0.257], [-6.294, 3.634, -0.257], [-1.259, 2.18, 0.257], [-2.518, 4.361, 0.257], [-11.33, 2.18, 0.257], [0.0, 4.361, 0.257], [-8.812, 2.18, 0.257], [-10.071, 4.361, 0.257], [-6.294, 2.18, 0.257], [-7.553, 4.361, 0.257], [-3.777, 2.18, 0.257], [-5.036, 4.361, 0.257], [-1.259, 2.18, 1.799], [-2.518, 4.361, 1.799], [-11.33, 2.18, 1.799], [0.0, 4.361, 1.799], [-8.812, 2.18, 1.799], [-10.071, 4.361, 1.799], [-6.294, 2.18, 1.799], [-7.553, 4.361, 1.799], [-3.777, 2.18, 1.799], [-5.036, 4.361, 1.799], [0.0, 2.907, 2.313], [-1.259, 0.727, 2.313], [-10.071, 2.907, 2.313], [-11.33, 0.727, 2.313], [-7.553, 2.907, 2.313], [-8.812, 0.727, 2.313], [-5.036, 2.907, 2.313], [-6.294, 0.727, 2.313], [-2.518, 2.907, 2.313], [-3.777, 0.727, 2.313], [0.0, 2.907, 3.854], [-1.258, 0.728, 3.857], [-10.071, 2.908, 3.854], [-11.331, 0.729, 3.856], [-7.554, 2.91, 3.855], [-8.812, 0.729, 3.856], [-5.035, 2.908, 3.854], [-6.293, 0.728, 3.854], [-2.516, 2.908, 3.853], [-3.775, 0.728, 3.856], [-7.552, 1.455, 4.368], [-6.294, 3.636, 4.369], [-8.812, 3.636, 4.369], [-5.033, 1.455, 4.366], [-2.517, 1.456, 4.372], [-3.776, 3.634, 4.371], [-11.329, 3.635, 4.367], [-1.258, 3.634, 4.366], [-10.073, 1.455, 4.369], [-12.589, 1.456, 4.372], [-8.812, 3.636, 5.912], [-1.259, 3.636, 5.909], [-11.33, 3.637, 5.91], [-6.294, 3.636, 5.913], [-3.774, 3.635, 5.915], [-7.552, 1.459, 5.912], [-10.071, 1.457, 5.913], [-12.588, 1.455, 5.917], [-5.035, 1.459, 5.911], [-2.518, 1.454, 5.918], [-10.07, 0.003, 6.418], [-12.592, 4.359, 6.416], [-5.032, 4.364, 6.417], [-7.556, 4.367, 6.421], [-2.513, 0.002, 6.424], [-8.811, 2.182, 6.424], [-3.78, 2.183, 6.429], [-1.258, 2.185, 6.427], [-6.292, 2.186, 6.428], [-11.328, 2.186, 6.43], [-5.036, 0.029, 7.947], [-12.593, -0.014, 7.946], [-10.078, 0.003, 7.95], [-7.552, 4.367, 7.958], [-2.503, 4.337, 7.959], [-1.261, 2.218, 7.968], [-8.809, 2.188, 7.963], [-3.778, 2.176, 7.974], [-6.296, 2.172, 7.971], [-11.321, 2.181, 7.978], [-11.325, 0.724, 8.463], [-6.288, 0.737, 8.46], [-2.505, 2.917, 8.459], [-3.791, 0.735, 8.477], [-7.56, 2.91, 8.472], [-1.251, 0.699, 8.49], [-5.031, 2.92, 8.493], [-0.007, 2.928, 8.477], [-10.064, 2.922, 8.472], [-8.812, 0.727, 8.482], [-4.818, 4.044, 11.438], [-0.617, 4.058, 11.446], [-9.021, 4.058, 11.465], [-2.72, 1.884, 12.09], [-6.917, 1.876, 12.092], [-11.113, 1.881, 12.1], [-4.818, 1.866, 13.525], [-0.626, 1.871, 13.53], [-9.013, 1.867, 13.536], [-11.114, 4.056, 14.707], [-6.915, 4.054, 14.704], [-2.72, 4.054, 14.701], [-9.014, 1.878, 15.946], [-4.818, 1.887, 15.937], [-0.622, 1.88, 15.942], [-11.113, 1.88, 17.136], [-6.914, 1.876, 17.134], [-2.721, 1.876, 17.132], [-0.622, 4.055, 18.34], [-9.014, 4.055, 18.342], [-4.818, 4.058, 18.339], [-11.112, 1.871, 19.548], [-6.915, 1.867, 19.546], [-2.721, 1.865, 19.545], [-0.623, 1.869, 20.739], [-9.013, 1.868, 20.74], [-4.817, 1.878, 20.74], [-2.72, 4.058, 21.972], [-11.112, 4.059, 21.976], [-6.916, 4.058, 21.973]]}}, {"contact_face": "(0001)", "contact_strains_percent": [4.5, 4.5], "area_angstrom2": 32.9, "formula": "C108Ga12N12Y8", "electron_barrier_eV": 0.55, "hole_barrier_eV": 4.74, "interface_energy_J_per_m2": 3.97, "k_mesh": [6, 4, 1], "largest_force_eV_per_angstrom": 0.157, "relaxation_settled": true, "thickest_mixed_layer_angstrom": 0.0, "contact_atoms": 20, "contact_atoms_over_3.6_angstrom_from_the_semiconductors": 16, "structure_from_the_learned_potential": {"lattice_angstrom": [[0.0, 4.361, 0.0], [-7.553, 0.0, 0.0], [1.251, -0.74, 34.969]], "species": ["Ga", "Ga", "Ga", "Ga", "Y", "Y", "N", "N", "N", "N", "N", "N", "C", "C", "C", "C", "C", "C", "C", "C", "C", "C", "C", "C", "C", "C", "C", "C", "C", "C", "C", "C", "C", "C", "C", "C", "C", "C", "C", "C", "C", "C", "C", "C", "C", "C", "C", "C", "C", "C", "C", "C", "C", "C", "C", "C", "C", "C", "C", "C", "C", "C", "C", "C", "C", "C", "C", "C", "C", "C", "C", "C", "C", "C", "C", "C", "C", "C", "C", "C", "C", "C", "C", "C", "C", "C", "C", "C", "C", "C", "C", "C", "C", "C", "C", "C", "C", "C", "C", "C", "C", "C", "C", "C", "C", "C", "C", "C", "C", "C", "C", "C", "C", "C", "C", "C", "C", "C", "C", "C", "N", "N", "N", "N", "N", "N", "Y", "Y", "Ga", "Ga", "Ga", "Ga", "Y", "Y", "Ga", "Ga", "Ga", "Ga", "Y", "Y"], "cartesian_positions_angstrom": [[0.011, 2.907, -14.527], [-3.764, 0.727, -14.528], [-5.024, 2.906, -14.56], [-1.248, 0.725, -14.558], [-6.279, 0.729, -12.849], [-2.506, 2.908, -12.846], [-5.038, 4.37, -10.522], [-2.512, 4.351, -10.523], [-7.531, 4.372, -10.527], [-3.764, 2.188, -10.514], [-1.267, 2.194, -10.525], [-6.291, 2.174, -10.526], [-1.25, 0.731, -9.996], [-3.769, 0.732, -9.998], [-7.548, 2.912, -9.999], [-5.033, 2.912, -9.995], [-6.285, 0.734, -9.955], [-2.516, 2.91, -9.95], [-7.554, 2.919, -8.475], [-1.256, 0.738, -8.474], [-5.036, 2.914, -8.471], [-3.776, 0.732, -8.474], [-6.293, 0.734, -8.463], [-2.521, 2.914, -8.456], [-6.294, 3.643, -7.958], [-1.262, 3.647, -7.962], [-3.779, 3.641, -7.959], [-5.034, 1.461, -7.957], [0.002, 1.464, -7.96], [-2.516, 1.461, -7.959], [-6.294, 3.633, -6.416], [-1.254, 3.635, -6.417], [-3.774, 3.635, -6.414], [-7.553, 1.458, -6.414], [-5.032, 1.455, -6.412], [-2.516, 1.457, -6.412], [-1.256, 2.183, -5.905], [-7.551, 0.002, -5.906], [-5.034, 4.362, -5.909], [-3.777, 2.181, -5.906], [-2.515, 4.365, -5.909], [-6.291, 2.183, -5.908], [-7.552, 0.009, -4.364], [-1.259, 2.19, -4.363], [-5.035, 0.007, -4.366], [-6.294, 2.187, -4.365], [-3.778, 2.185, -4.363], [-2.518, 0.007, -4.365], [-3.777, 0.732, -3.853], [-5.036, 2.915, -3.852], [-1.259, 0.735, -3.854], [-2.519, 2.914, -3.852], [-6.293, 0.734, -3.851], [-7.553, 2.916, -3.852], [-3.777, 0.727, -2.313], [-5.036, 2.907, -2.313], [-1.259, 0.727, -2.313], [-2.518, 2.907, -2.313], [-6.294, 0.727, -2.313], [-7.553, 2.907, -2.313], [-2.518, 1.454, -1.799], [-3.777, 3.634, -1.799], [0.0, 1.454, -1.799], [-1.259, 3.634, -1.799], [-5.036, 1.454, -1.799], [-6.294, 3.634, -1.799], [-2.518, 1.454, -0.257], [-3.777, 3.634, -0.257], [0.0, 1.454, -0.257], [-1.259, 3.634, -0.257], [-5.036, 1.454, -0.257], [-6.294, 3.634, -0.257], [-1.259, 2.18, 0.257], [-2.518, 4.361, 0.257], [-6.294, 2.18, 0.257], [0.0, 4.361, 0.257], [-3.777, 2.18, 0.257], [-5.036, 4.361, 0.257], [-1.259, 2.18, 1.799], [-2.518, 4.361, 1.799], [-6.294, 2.18, 1.799], [0.0, 4.361, 1.799], [-3.777, 2.18, 1.799], [-5.036, 4.361, 1.799], [0.0, 2.907, 2.313], [-1.259, 0.727, 2.313], [-5.036, 2.907, 2.313], [-6.294, 0.727, 2.313], [-2.518, 2.907, 2.313], [-3.777, 0.727, 2.313], [-0.001, 2.906, 3.854], [-1.256, 0.722, 3.854], [-5.038, 2.907, 3.853], [-6.294, 0.719, 3.852], [-2.517, 2.902, 3.856], [-3.779, 0.72, 3.853], [-3.776, 3.626, 4.362], [-6.298, 3.627, 4.359], [-2.52, 1.446, 4.364], [-1.259, 3.631, 4.36], [-7.547, 1.451, 4.358], [-5.039, 1.456, 4.36], [-6.293, 3.631, 5.906], [-3.774, 3.627, 5.911], [-1.266, 3.634, 5.908], [-5.038, 1.451, 5.908], [-0.001, 1.449, 5.907], [-2.52, 1.452, 5.912], [-5.034, -0.002, 6.406], [-1.26, 2.179, 6.409], [-6.296, 2.179, 6.423], [-2.521, 4.363, 6.423], [-7.556, -0.006, 6.425], [-3.779, 2.176, 6.428], [-5.038, 0.0, 7.9], [-1.257, 2.179, 7.903], [-6.297, 2.177, 7.952], [0.002, -0.004, 7.952], [-2.521, -0.003, 7.948], [-3.776, 2.18, 7.954], [-6.284, 0.716, 8.481], [-3.793, 0.713, 8.48], [-5.04, 2.921, 8.473], [-2.503, 2.897, 8.483], [-1.26, 0.736, 8.471], [-0.014, 2.897, 8.48], [-5.04, -0.012, 10.811], [-1.262, 2.167, 10.811], [-2.52, -0.012, 12.46], [-6.297, 2.169, 12.461], [-0.003, -0.013, 12.538], [-3.779, 2.168, 12.538], [-5.034, -0.014, 14.529], [-1.257, 2.167, 14.529], [-3.775, 2.167, 16.446], [-7.552, -0.013, 16.446], [-6.292, 2.168, 16.481], [-2.516, -0.013, 16.481], [-5.03, -0.014, 18.392], [-1.253, 2.166, 18.393]]}, "structure_relaxed_in_r2scan": {"lattice_angstrom": [[0.0, 4.361, 0.0], [-7.553, 0.0, 0.0], [1.259, -0.743, 35.34]], "species": ["Ga", "Ga", "Ga", "Ga", "Y", "Y", "N", "N", "N", "N", "N", "N", "C", "C", "C", "C", "C", "C", "C", "C", "C", "C", "C", "C", "C", "C", "C", "C", "C", "C", "C", "C", "C", "C", "C", "C", "C", "C", "C", "C", "C", "C", "C", "C", "C", "C", "C", "C", "C", "C", "C", "C", "C", "C", "C", "C", "C", "C", "C", "C", "C", "C", "C", "C", "C", "C", "C", "C", "C", "C", "C", "C", "C", "C", "C", "C", "C", "C", "C", "C", "C", "C", "C", "C", "C", "C", "C", "C", "C", "C", "C", "C", "C", "C", "C", "C", "C", "C", "C", "C", "C", "C", "C", "C", "C", "C", "C", "C", "C", "C", "C", "C", "C", "C", "C", "C", "C", "C", "C", "C", "N", "N", "N", "N", "N", "N", "Y", "Y", "Ga", "Ga", "Ga", "Ga", "Y", "Y", "Ga", "Ga", "Ga", "Ga", "Y", "Y"], "cartesian_positions_angstrom": [[-0.008, 2.909, -14.676], [-3.785, 0.729, -14.674], [-5.032, 2.909, -14.725], [-1.256, 0.729, -14.724], [-6.302, 0.729, -12.97], [-2.524, 2.908, -12.971], [-5.053, 4.352, -10.535], [-2.515, 4.324, -10.54], [-7.541, 4.351, -10.536], [-3.762, 2.169, -10.536], [-1.273, 2.173, -10.537], [-6.293, 2.145, -10.54], [-1.254, 0.725, -10.031], [-3.78, 0.72, -10.032], [-7.556, 2.901, -10.03], [-5.03, 2.903, -10.031], [-6.298, 0.723, -9.99], [-2.519, 2.903, -9.99], [-7.552, 2.901, -8.488], [-1.258, 0.719, -8.489], [-5.035, 2.898, -8.49], [-3.777, 0.72, -8.49], [-6.294, 0.719, -8.471], [-2.518, 2.9, -8.472], [-6.293, 3.626, -7.97], [-1.258, 3.629, -7.972], [-3.778, 3.629, -7.973], [-5.035, 1.448, -7.97], [-0.001, 1.449, -7.972], [-2.518, 1.446, -7.972], [-6.296, 3.63, -6.424], [-1.257, 3.632, -6.425], [-3.779, 3.633, -6.426], [-7.554, 1.453, -6.426], [-5.034, 1.453, -6.423], [-2.518, 1.45, -6.426], [-1.259, 2.178, -5.911], [-7.554, -0.001, -5.911], [-5.036, 4.359, -5.912], [-3.776, 2.18, -5.912], [-2.518, 4.359, -5.913], [-6.295, 2.178, -5.91], [-7.553, -0.0, -4.368], [-1.26, 2.181, -4.369], [-5.036, -0.002, -4.369], [-6.294, 2.178, -4.368], [-3.776, 2.178, -4.369], [-2.518, -0.001, -4.371], [-3.777, 0.725, -3.855], [-5.035, 2.906, -3.855], [-1.26, 0.727, -3.855], [-2.519, 2.908, -3.854], [-6.294, 0.725, -3.854], [-7.553, 2.907, -3.855], [-3.777, 0.727, -2.313], [-5.036, 2.907, -2.313], [-1.259, 0.727, -2.313], [-2.518, 2.907, -2.313], [-6.294, 0.727, -2.313], [-7.553, 2.907, -2.313], [-2.518, 1.454, -1.799], [-3.777, 3.634, -1.799], [0.0, 1.454, -1.799], [-1.259, 3.634, -1.799], [-5.036, 1.454, -1.799], [-6.294, 3.634, -1.799], [-2.518, 1.454, -0.257], [-3.777, 3.634, -0.257], [0.0, 1.454, -0.257], [-1.259, 3.634, -0.257], [-5.036, 1.454, -0.257], [-6.294, 3.634, -0.257], [-1.259, 2.18, 0.257], [-2.518, 4.361, 0.257], [-6.294, 2.18, 0.257], [0.0, 4.361, 0.257], [-3.777, 2.18, 0.257], [-5.036, 4.361, 0.257], [-1.259, 2.18, 1.799], [-2.518, 4.361, 1.799], [-6.294, 2.18, 1.799], [0.0, 4.361, 1.799], [-3.777, 2.18, 1.799], [-5.036, 4.361, 1.799], [0.0, 2.907, 2.313], [-1.259, 0.727, 2.313], [-5.036, 2.907, 2.313], [-6.294, 0.727, 2.313], [-2.518, 2.907, 2.313], [-3.777, 0.727, 2.313], [-0.001, 2.908, 3.855], [-1.257, 0.727, 3.856], [-5.035, 2.91, 3.854], [-6.294, 0.727, 3.855], [-2.517, 2.905, 3.855], [-3.78, 0.727, 3.855], [-3.774, 3.633, 4.368], [-6.296, 3.634, 4.369], [-2.52, 1.451, 4.369], [-1.26, 3.636, 4.369], [-7.551, 1.454, 4.371], [-5.037, 1.459, 4.369], [-6.296, 3.64, 5.915], [-3.776, 3.635, 5.915], [-1.259, 3.64, 5.915], [-5.037, 1.459, 5.916], [0.002, 1.458, 5.918], [-2.518, 1.456, 5.915], [-5.034, 0.006, 6.415], [-1.259, 2.187, 6.416], [-6.294, 2.188, 6.434], [-2.519, 4.365, 6.432], [-7.554, 0.006, 6.434], [-3.777, 2.184, 6.434], [-5.035, 0.004, 7.934], [-1.255, 2.186, 7.936], [-6.3, 2.184, 7.975], [0.004, 0.007, 7.976], [-2.523, -0.004, 7.974], [-3.776, 2.187, 7.976], [-6.279, 0.738, 8.483], [-3.791, 0.732, 8.482], [-5.036, 2.943, 8.485], [-2.503, 2.913, 8.479], [-1.261, 0.76, 8.486], [-0.015, 2.92, 8.483], [-5.027, -0.005, 10.912], [-1.251, 2.172, 10.912], [-2.517, -0.008, 12.642], [-6.293, 2.173, 12.643], [0.013, -0.007, 12.637], [-3.764, 2.173, 12.639], [-5.03, -0.01, 14.66], [-1.253, 2.17, 14.66], [-3.771, 2.169, 16.597], [-7.548, -0.012, 16.598], [-6.297, 2.169, 16.665], [-2.52, -0.012, 16.665], [-5.04, -0.012, 18.612], [-1.263, 2.168, 18.612]]}}, {"contact_face": "(10-10)", "contact_strains_percent": [4.5, 1.4], "area_angstrom2": 54.9, "formula": "C160Ga24N20Y15", "electron_barrier_eV": 0.48, "hole_barrier_eV": 4.81, "interface_energy_J_per_m2": 3.91, "k_mesh": [6, 2, 1], "largest_force_eV_per_angstrom": 0.334, "relaxation_settled": true, "thickest_mixed_layer_angstrom": 0.0, "contact_atoms": 39, "contact_atoms_over_3.6_angstrom_from_the_semiconductors": 35, "structure_from_the_learned_potential": {"lattice_angstrom": [[0.0, 4.361, 0.0], [-12.589, 0.0, 0.0], [2.653, 0.024, 35.787]], "species": ["Ga", "Ga", "Ga", "Ga", "Ga", "Ga", "Y", "Y", "Y", "N", "N", "N", "N", "N", "N", "N", "N", "N", "N", "C", "C", "C", "C", "C", "C", "C", "C", "C", "C", "C", "C", "C", "C", "C", "C", "C", "C", "C", "C", "C", "C", "C", "C", "C", "C", "C", "C", "C", "C", "C", "C", "C", "C", "C", "C", "C", "C", "C", "C", "C", "C", "C", "C", "C", "C", "C", "C", "C", "C", "C", "C", "C", "C", "C", "C", "C", "C", "C", "C", "C", "C", "C", "C", "C", "C", "C", "C", "C", "C", "C", "C", "C", "C", "C", "C", "C", "C", "C", "C", "C", "C", "C", "C", "C", "C", "C", "C", "C", "C", "C", "C", "C", "C", "C", "C", "C", "C", "C", "C", "C", "C", "C", "C", "C", "C", "C", "C", "C", "C", "C", "C", "C", "C", "C", "C", "C", "C", "C", "C", "C", "C", "C", "C", "C", "C", "C", "C", "C", "C", "C", "C", "C", "C", "C", "C", "C", "C", "C", "C", "C", "C", "C", "C", "C", "C", "C", "C", "C", "C", "C", "C", "C", "C", "C", "C", "C", "C", "C", "C", "N", "N", "N", "N", "N", "N", "N", "N", "N", "N", "Y", "Y", "Y", "Ga", "Ga", "Ga", "Ga", "Ga", "Ga", "Y", "Y", "Y", "Ga", "Ga", "Ga", "Ga", "Ga", "Ga", "Y", "Y", "Y", "Ga", "Ga", "Ga", "Ga", "Ga", "Ga", "Y", "Y", "Y"], "cartesian_positions_angstrom": [[-11.602, 1.817, -13.147], [-7.4, 1.787, -13.136], [-3.209, 1.804, -13.14], [-11.595, 3.998, -11.815], [-3.206, 3.983, -11.809], [-7.397, 3.963, -11.782], [-9.496, 1.793, -10.943], [-1.1, 1.862, -10.948], [-5.312, 1.742, -10.928], [-5.034, 2.902, -8.497], [-10.061, 2.903, -8.485], [-2.511, 2.898, -8.47], [-8.816, 0.737, -8.481], [-0.003, 2.904, -8.481], [-7.551, 2.899, -8.474], [-6.273, 0.738, -8.481], [-3.789, 0.747, -8.463], [-1.251, 0.734, -8.488], [-11.314, 0.747, -8.469], [-11.326, 3.65, -7.973], [-3.778, 3.646, -7.969], [-6.296, 3.637, -7.962], [-8.798, 3.638, -7.952], [-7.547, 1.457, -7.939], [-1.26, 3.634, -7.944], [-2.513, 1.452, -7.929], [-12.582, 1.456, -7.929], [-10.063, 1.458, -7.917], [-5.034, 1.465, -7.909], [-11.329, 3.639, -6.435], [-6.288, 3.641, -6.432], [-7.55, 1.453, -6.422], [-8.812, 3.642, -6.425], [-3.774, 3.642, -6.434], [-1.255, 3.646, -6.423], [-10.07, 1.459, -6.413], [0.005, 1.46, -6.419], [-5.031, 1.462, -6.408], [-2.517, 1.461, -6.417], [-8.81, 2.187, -5.908], [-6.294, 2.187, -5.908], [-7.548, -0.0, -5.914], [-5.032, 4.365, -5.91], [-10.071, 0.004, -5.908], [-2.516, 4.368, -5.911], [-12.585, 4.369, -5.91], [-11.327, 2.19, -5.905], [-1.255, 2.19, -5.907], [-3.773, 2.194, -5.903], [-8.812, 2.188, -4.364], [-5.036, 0.004, -4.364], [-6.296, 2.188, -4.365], [-12.59, 4.363, -4.365], [-7.554, 4.367, -4.368], [-10.072, 4.37, -4.363], [-2.521, 0.001, -4.367], [-3.776, 2.186, -4.361], [-11.328, 2.188, -4.364], [-1.258, 2.185, -4.364], [-3.776, 0.73, -3.851], [-5.035, 2.913, -3.852], [-1.262, 0.729, -3.853], [-2.516, 2.911, -3.85], [-11.334, 0.734, -3.851], [0.002, 2.911, -3.85], [-8.809, 0.734, -3.852], [-10.07, 2.916, -3.852], [-6.296, 0.732, -3.853], [-7.554, 2.915, -3.852], [-3.777, 0.727, -2.313], [-5.036, 2.907, -2.313], [-1.259, 0.727, -2.313], [-2.518, 2.907, -2.313], [-11.33, 0.727, -2.313], [0.0, 2.907, -2.313], [-8.812, 0.727, -2.313], [-10.071, 2.907, -2.313], [-6.294, 0.727, -2.313], [-7.553, 2.907, -2.313], [-2.518, 1.454, -1.799], [-3.777, 3.634, -1.799], [0.0, 1.454, -1.799], [-1.259, 3.634, -1.799], [-10.071, 1.454, -1.799], [-11.33, 3.634, -1.799], [-7.553, 1.454, -1.799], [-8.812, 3.634, -1.799], [-5.036, 1.454, -1.799], [-6.294, 3.634, -1.799], [-2.518, 1.454, -0.257], [-3.777, 3.634, -0.257], [0.0, 1.454, -0.257], [-1.259, 3.634, -0.257], [-10.071, 1.454, -0.257], [-11.33, 3.634, -0.257], [-7.553, 1.454, -0.257], [-8.812, 3.634, -0.257], [-5.036, 1.454, -0.257], [-6.294, 3.634, -0.257], [-1.259, 2.18, 0.257], [-2.518, 4.361, 0.257], [-11.33, 2.18, 0.257], [0.0, 4.361, 0.257], [-8.812, 2.18, 0.257], [-10.071, 4.361, 0.257], [-6.294, 2.18, 0.257], [-7.553, 4.361, 0.257], [-3.777, 2.18, 0.257], [-5.036, 4.361, 0.257], [-1.259, 2.18, 1.799], [-2.518, 4.361, 1.799], [-11.33, 2.18, 1.799], [0.0, 4.361, 1.799], [-8.812, 2.18, 1.799], [-10.071, 4.361, 1.799], [-6.294, 2.18, 1.799], [-7.553, 4.361, 1.799], [-3.777, 2.18, 1.799], [-5.036, 4.361, 1.799], [0.0, 2.907, 2.313], [-1.259, 0.727, 2.313], [-10.071, 2.907, 2.313], [-11.33, 0.727, 2.313], [-7.553, 2.907, 2.313], [-8.812, 0.727, 2.313], [-5.036, 2.907, 2.313], [-6.294, 0.727, 2.313], [-2.518, 2.907, 2.313], [-3.777, 0.727, 2.313], [-0.003, 2.907, 3.853], [-1.255, 0.727, 3.85], [-10.071, 2.906, 3.852], [-11.326, 0.723, 3.851], [-7.553, 2.907, 3.853], [-8.81, 0.726, 3.851], [-5.034, 2.91, 3.852], [-6.29, 0.725, 3.85], [-2.52, 2.909, 3.855], [-3.774, 0.726, 3.848], [-2.515, 1.452, 4.356], [-10.068, 1.452, 4.361], [0.004, 1.452, 4.356], [-5.031, 1.455, 4.353], [-7.55, 1.451, 4.357], [-11.331, 3.632, 4.358], [-8.813, 3.633, 4.359], [-1.26, 3.637, 4.363], [-6.294, 3.634, 4.358], [-3.779, 3.638, 4.363], [-2.516, 1.451, 5.9], [-0.002, 1.45, 5.9], [-10.067, 1.448, 5.904], [-8.813, 3.632, 5.906], [-7.558, 1.45, 5.9], [-5.036, 1.45, 5.896], [-11.333, 3.631, 5.901], [-3.781, 3.633, 5.907], [-6.293, 3.632, 5.903], [-1.257, 3.632, 5.908], [-1.258, 2.179, 6.407], [-11.33, 2.175, 6.397], [-6.296, 2.175, 6.398], [-3.775, 2.178, 6.402], [-7.551, 4.356, 6.415], [-8.812, 2.181, 6.413], [-2.519, -0.007, 6.416], [-10.076, 4.354, 6.42], [-12.587, 0.001, 6.426], [-5.038, 0.004, 6.424], [-11.333, 2.183, 7.899], [-6.29, 2.18, 7.902], [-1.256, 2.184, 7.92], [-3.784, 2.176, 7.912], [-8.81, 2.167, 7.933], [-2.518, 4.364, 7.938], [-7.552, 0.004, 7.946], [-10.065, 4.357, 7.951], [-5.033, 4.361, 7.964], [-0.009, 4.362, 7.962], [-5.045, 2.899, 8.458], [-7.545, 2.893, 8.469], [-10.082, 2.889, 8.469], [-12.577, 2.898, 8.462], [-8.811, 0.725, 8.471], [-1.276, 0.743, 8.472], [-2.526, 2.894, 8.47], [-3.768, 0.738, 8.479], [-11.327, 0.738, 8.473], [-6.295, 0.742, 8.484], [-11.043, 1.886, 10.938], [-6.857, 1.849, 10.951], [-2.665, 1.786, 10.957], [-8.942, 4.035, 11.78], [-0.546, 4.017, 11.806], [-4.744, 4.003, 11.816], [-8.962, 1.85, 13.135], [-0.572, 1.836, 13.14], [-4.765, 1.823, 13.147], [-2.652, 4.009, 14.284], [-6.855, 4.017, 14.27], [-11.046, 4.023, 14.267], [-0.541, 1.835, 15.551], [-4.749, 1.832, 15.554], [-8.945, 1.838, 15.547], [-0.564, 4.014, 16.689], [-4.763, 4.012, 16.691], [-8.957, 4.018, 16.686], [-2.652, 1.83, 17.89], [-6.849, 1.831, 17.893], [-11.044, 1.832, 17.896], [-0.552, 4.01, 19.098], [-4.747, 4.007, 19.101], [-8.945, 4.012, 19.096], [-0.564, 1.83, 20.237], [-4.753, 1.827, 20.24], [-8.945, 1.832, 20.233], [-2.652, 4.006, 21.514], [-6.843, 4.008, 21.515], [-11.046, 4.016, 21.504]]}, "structure_relaxed_in_r2scan": {"lattice_angstrom": [[0.0, 4.361, 0.0], [-12.589, 0.0, 0.0], [2.66, 0.048, 36.634]], "species": ["Ga", "Ga", "Ga", "Ga", "Ga", "Ga", "Y", "Y", "Y", "N", "N", "N", "N", "N", "N", "N", "N", "N", "N", "C", "C", "C", "C", "C", "C", "C", "C", "C", "C", "C", "C", "C", "C", "C", "C", "C", "C", "C", "C", "C", "C", "C", "C", "C", "C", "C", "C", "C", "C", "C", "C", "C", "C", "C", "C", "C", "C", "C", "C", "C", "C", "C", "C", "C", "C", "C", "C", "C", "C", "C", "C", "C", "C", "C", "C", "C", "C", "C", "C", "C", "C", "C", "C", "C", "C", "C", "C", "C", "C", "C", "C", "C", "C", "C", "C", "C", "C", "C", "C", "C", "C", "C", "C", "C", "C", "C", "C", "C", "C", "C", "C", "C", "C", "C", "C", "C", "C", "C", "C", "C", "C", "C", "C", "C", "C", "C", "C", "C", "C", "C", "C", "C", "C", "C", "C", "C", "C", "C", "C", "C", "C", "C", "C", "C", "C", "C", "C", "C", "C", "C", "C", "C", "C", "C", "C", "C", "C", "C", "C", "C", "C", "C", "C", "C", "C", "C", "C", "C", "C", "C", "C", "C", "C", "C", "C", "C", "C", "C", "C", "N", "N", "N", "N", "N", "N", "N", "N", "N", "N", "Y", "Y", "Y", "Ga", "Ga", "Ga", "Ga", "Ga", "Ga", "Y", "Y", "Y", "Ga", "Ga", "Ga", "Ga", "Ga", "Ga", "Y", "Y", "Y", "Ga", "Ga", "Ga", "Ga", "Ga", "Ga", "Y", "Y", "Y"], "cartesian_positions_angstrom": [[-11.602, 1.827, -13.564], [-7.411, 1.828, -13.563], [-3.214, 1.825, -13.56], [-11.604, 4.01, -12.123], [-3.208, 4.005, -12.113], [-7.41, 4.007, -12.128], [-9.514, 1.833, -11.458], [-1.111, 1.819, -11.463], [-5.31, 1.833, -11.462], [-5.042, 2.884, -8.495], [-10.061, 2.904, -8.5], [-2.512, 2.902, -8.47], [-8.813, 0.726, -8.485], [-0.006, 2.896, -8.478], [-7.547, 2.906, -8.466], [-6.286, 0.735, -8.475], [-3.779, 0.741, -8.466], [-1.257, 0.738, -8.498], [-11.323, 0.735, -8.459], [-11.331, 3.661, -7.976], [-3.774, 3.632, -7.982], [-6.301, 3.621, -7.973], [-8.805, 3.644, -7.974], [-7.54, 1.469, -7.964], [-1.253, 3.618, -7.973], [-2.523, 1.479, -7.955], [-12.591, 1.455, -7.957], [-10.065, 1.434, -7.954], [-5.034, 1.459, -7.946], [-11.327, 3.635, -6.431], [-6.294, 3.632, -6.429], [-7.551, 1.455, -6.428], [-8.813, 3.637, -6.429], [-3.779, 3.631, -6.432], [-1.259, 3.638, -6.43], [-10.068, 1.455, -6.418], [-0.001, 1.457, -6.422], [-5.035, 1.456, -6.413], [-2.518, 1.458, -6.42], [-8.811, 2.184, -5.915], [-6.294, 2.182, -5.911], [-7.551, 0.003, -5.917], [-5.035, 4.36, -5.916], [-10.07, -0.001, -5.914], [-2.519, 4.364, -5.918], [-12.59, 4.362, -5.917], [-11.326, 2.187, -5.915], [-1.259, 2.185, -5.915], [-3.778, 2.184, -5.91], [-8.81, 2.189, -4.371], [-5.038, 0.002, -4.369], [-6.296, 2.186, -4.367], [-12.589, 4.363, -4.37], [-7.554, 4.365, -4.37], [-10.071, 4.367, -4.367], [-2.518, 0.001, -4.371], [-3.776, 2.184, -4.367], [-11.33, 2.189, -4.37], [-1.26, 2.184, -4.371], [-3.778, 0.729, -3.857], [-5.035, 2.911, -3.853], [-1.259, 0.731, -3.858], [-2.516, 2.91, -3.854], [-11.332, 0.733, -3.857], [-0.004, 2.91, -3.854], [-8.811, 0.734, -3.857], [-10.069, 2.914, -3.854], [-6.297, 0.732, -3.857], [-7.552, 2.914, -3.853], [-3.777, 0.727, -2.313], [-5.036, 2.907, -2.313], [-1.259, 0.727, -2.313], [-2.518, 2.907, -2.313], [-11.33, 0.727, -2.313], [0.0, 2.907, -2.313], [-8.812, 0.727, -2.313], [-10.071, 2.907, -2.313], [-6.294, 0.727, -2.313], [-7.553, 2.907, -2.313], [-2.518, 1.454, -1.799], [-3.777, 3.634, -1.799], [0.0, 1.454, -1.799], [-1.259, 3.634, -1.799], [-10.071, 1.454, -1.799], [-11.33, 3.634, -1.799], [-7.553, 1.454, -1.799], [-8.812, 3.634, -1.799], [-5.036, 1.454, -1.799], [-6.294, 3.634, -1.799], [-2.518, 1.454, -0.257], [-3.777, 3.634, -0.257], [0.0, 1.454, -0.257], [-1.259, 3.634, -0.257], [-10.071, 1.454, -0.257], [-11.33, 3.634, -0.257], [-7.553, 1.454, -0.257], [-8.812, 3.634, -0.257], [-5.036, 1.454, -0.257], [-6.294, 3.634, -0.257], [-1.259, 2.18, 0.257], [-2.518, 4.361, 0.257], [-11.33, 2.18, 0.257], [0.0, 4.361, 0.257], [-8.812, 2.18, 0.257], [-10.071, 4.361, 0.257], [-6.294, 2.18, 0.257], [-7.553, 4.361, 0.257], [-3.777, 2.18, 0.257], [-5.036, 4.361, 0.257], [-1.259, 2.18, 1.799], [-2.518, 4.361, 1.799], [-11.33, 2.18, 1.799], [0.0, 4.361, 1.799], [-8.812, 2.18, 1.799], [-10.071, 4.361, 1.799], [-6.294, 2.18, 1.799], [-7.553, 4.361, 1.799], [-3.777, 2.18, 1.799], [-5.036, 4.361, 1.799], [0.0, 2.907, 2.313], [-1.259, 0.727, 2.313], [-10.071, 2.907, 2.313], [-11.33, 0.727, 2.313], [-7.553, 2.907, 2.313], [-8.812, 0.727, 2.313], [-5.036, 2.907, 2.313], [-6.294, 0.727, 2.313], [-2.518, 2.907, 2.313], [-3.777, 0.727, 2.313], [0.001, 2.909, 3.853], [-1.258, 0.726, 3.854], [-10.065, 2.912, 3.854], [-11.324, 0.729, 3.856], [-7.552, 2.908, 3.851], [-8.807, 0.727, 3.854], [-5.035, 2.91, 3.853], [-6.293, 0.725, 3.853], [-2.518, 2.909, 3.851], [-3.771, 0.727, 3.854], [-2.512, 1.459, 4.366], [-10.064, 1.459, 4.376], [0.002, 1.455, 4.373], [-5.032, 1.455, 4.368], [-7.551, 1.458, 4.368], [-11.327, 3.633, 4.366], [-8.805, 3.634, 4.37], [-1.26, 3.631, 4.364], [-6.295, 3.632, 4.368], [-3.777, 3.633, 4.367], [-2.513, 1.454, 5.907], [0.003, 1.453, 5.917], [-10.066, 1.454, 5.919], [-8.808, 3.637, 5.911], [-7.551, 1.459, 5.909], [-5.032, 1.453, 5.91], [-11.328, 3.645, 5.909], [-3.772, 3.634, 5.91], [-6.29, 3.636, 5.911], [-1.258, 3.639, 5.907], [-1.26, 2.188, 6.42], [-11.325, 2.19, 6.416], [-6.29, 2.181, 6.41], [-3.771, 2.18, 6.414], [-7.55, 4.366, 6.42], [-8.803, 2.188, 6.426], [-2.514, 0.001, 6.417], [-10.07, 4.361, 6.424], [-12.587, 0.002, 6.424], [-5.031, 0.001, 6.424], [-11.328, 2.232, 7.948], [-6.287, 2.164, 7.94], [-1.259, 2.186, 7.956], [-3.782, 2.161, 7.946], [-8.799, 2.172, 7.962], [-2.503, 4.388, 7.957], [-7.562, 0.032, 7.959], [-10.064, 4.36, 7.966], [-5.028, 4.367, 7.97], [-0.005, 4.346, 7.966], [-5.035, 2.896, 8.459], [-7.54, 2.892, 8.485], [-10.077, 2.926, 8.477], [-12.579, 2.924, 8.464], [-8.798, 0.739, 8.452], [-1.267, 0.746, 8.462], [-2.515, 2.898, 8.495], [-3.761, 0.741, 8.462], [-11.324, 0.747, 8.489], [-6.303, 0.748, 8.473], [-11.045, 1.861, 11.332], [-6.831, 1.872, 11.34], [-2.646, 1.868, 11.36], [-8.95, 4.053, 12.021], [-0.56, 4.047, 12.025], [-4.75, 4.05, 12.029], [-8.935, 1.871, 13.449], [-0.532, 1.869, 13.458], [-4.741, 1.872, 13.461], [-2.646, 4.053, 14.624], [-6.847, 4.053, 14.621], [-11.038, 4.05, 14.624], [-0.552, 1.872, 15.881], [-4.742, 1.873, 15.882], [-8.938, 1.872, 15.875], [-0.546, 4.053, 17.048], [-4.753, 4.054, 17.047], [-8.948, 4.053, 17.046], [-2.648, 1.874, 18.263], [-6.846, 1.874, 18.261], [-11.041, 1.873, 18.259], [-0.555, 4.054, 19.481], [-4.748, 4.055, 19.48], [-8.944, 4.054, 19.48], [-0.546, 1.873, 20.649], [-4.746, 1.874, 20.648], [-8.944, 1.874, 20.647], [-2.65, 4.054, 21.899], [-6.846, 4.056, 21.901], [-11.043, 4.052, 21.907]]}}], "notes_on_the_results": {"notes": ["the relaxation of cell 1 stopped before it had settled, so those values aren't a fully relaxed interface's", "the search could add or remove atoms at the chemical potentials given, as if from a reservoir, and the interface energy includes what that gained; had the two crystals been their only source, with pure elements left over, the same cells would give 4.45 J/m², or less if those elements reacted in turn"]}, "run_times": ["structure search with the learned potential PET-MAD, 4 runs (139 to 219 atoms): 726 to 1,958 s each on 16 vCPUs (AMD EPYC, Intel Xeon).", "r²SCAN relaxation in our DFT code, 3 runs (140 to 219 atoms): 224 to 3,131 s each on 16 vCPUs (AMD EPYC, Intel Xeon).", "r²SCAN single point in our DFT code, 3 runs (140 to 219 atoms): 320 to 994 s each on 16 vCPUs (Intel Xeon)."]}